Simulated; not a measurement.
{"formula": "Na5EuTaAs4", "space_group": "Cc", "property": "Bader charges", "method": {"name": "r²SCAN+rVV10, with Bader's analysis of the density", "program": "our DFT code", "known_error": "In our tests on over 100 crystals, our DFT code's and VASP's mean charges of an element differed by 0.01 e in the median, and by about 0.3 e at most, in perchlorates, where our DFT code's match a calculation with all the electrons."}, "notes": ["A Bader charge is not an oxidation state: in a salt it's usually smaller, and in an alloy it also counts how the atoms share the space.", "Our own script averages the atoms' charges, and gives any maximum of the density on a bond between two like atoms of a non-metal or metalloid to those atoms.", "The values leave out spin–orbit coupling.", "The remaining notes are on the crystal's structure and ground state.", "r²SCAN can make the volume of a compound of divalent Eu 5% too small.", "r²SCAN puts europium's filled 4f states too high, so the real gap may be much wider than r²SCAN's.", "The ground state's band edges weren't searched for again with spin–orbit coupling, so its gap with that may be too wide. The ground state's two gaps alone don't show whether spin–orbit coupling has inverted the bands.", "With spin–orbit coupling a gap in r²SCAN+rVV10 is usually too narrow, unless the bands are inverted, so it needn't be nearer the real one than the gap without.", "r²SCAN+rVV10 can choose the wrong magnetic order, or give one to a crystal that really has none."], "caution": "The crystal's structure or ground state is in some doubt; see the notes after the results.", "structure": {"cell": {"a": 9.416, "b": 16.378, "c": 7.407, "beta": 91.01}, "sites": [["Na", "4a", 0, 0.0328, 0], ["Na", "4a", 0.0107, 0.3609, 0.3355], ["Na", "4a", 0.2272, 0.4304, 0.8087], ["Na", "4a", 0.2876, 0.071, 0.3471], ["Na", "4a", 0.3003, 0.2663, 0.4987], ["Eu", "4a", 0.2107, 0.2365, 0.0052], ["Ta", "4a", 0.0071, 0.165, 0.6121], ["As", "4a", 0.0019, 0.3089, 0.7221], ["As", "4a", 0.0065, 0.1709, 0.2791], ["As", "4a", 0.2202, 0.0959, 0.7316], ["As", "4a", 0.287, 0.4037, 0.2044]], "relaxed_in": "r²SCAN+rVV10", "starting_structure": "a calculated one from the Alexandria database"}, "values": {"mean_charges_e": {"Na": 0.82, "Eu": 1.34, "Ta": 1.32, "As": -1.69}, "mean_basin_volumes_Å3": {"Na": 10.8, "Eu": 22.1, "Ta": 17.6, "As": 47.4}}, "ground_state": {"method": "r²SCAN+rVV10", "program": "our DFT code", "energy_above_hull_meV_per_atom": 0, "magnetic_order": "ferromagnetic", "kind_of_order_is_decided_in_this_method": false}, "notes_on_the_results": {"notes": ["The remaining notes are on the crystal's structure and ground state.", "The magnetic order is undecided, since the lowest states are too close to rank with confidence.", "The gap depends on the order: in r²SCAN+rVV10 and on the same k-points, another state, with opposed spins and no net moment, has a gap that is 0.06 eV wider."]}, "run_times": {"this_property": ["Our DFT code, r²SCAN+rVV10 single point with Bader charges (22 atoms, 80 k-points, spin-polarised): 3.0 min on 16 vCPUs (Intel Xeon)."]}}